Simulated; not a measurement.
{"series": "Crystals of W with 2 ligands bound by 1 N, 2 ligands bound by 2 N", "what_changes": "the ligands, or the crystal's form", "about": "These values are gathered from the members' own records, and the series may have further members that aren't given here. A pair of members is compared in the methods that have both. The methods disagree on it if two put it in opposite orders, each by more than any stated margin, and it's otherwise too close to tell if one is within that margin. Signs are counted likewise. A percentage is null where the mean size is within the margin. Agreement between methods doesn't show that they're right.", "quantities": [{"quantity": "the static energy of sublimation, in kJ/mol", "methods_and_checks": ["Plane-wave PAW DFT in VASP 6.6.1, at 520 eV, without spin–orbit coupling. rev-vdW-DF2 relaxed the crystal, with its cell and in its starting symmetry unless a mode at Γ proved clearly unstable, and the free molecule. r²SCAN-D4, r²SCAN+rVV10 and, in all but the dearest crystals, PBE0-D4 are single points on those structures. The compound is taken to stay this crystal and to evaporate whole: melting, other crystal forms, the loss of a ligand and decomposition weren't calculated, so a value doesn't show that it can be sublimed. In a check against measurements, rev-vdW-DF2 met our marks for enthalpies and temperatures, but missed our mark for changes between like compounds. They're mostly halides, carbonyls, cyclopentadienyls and β-diketonates, with no amide or alkoxide. Some vibrations, single points and gases' shapes were redone after its first scores. On 69 measured crystals the enthalpy's mean error was 13% in rev-vdW-DF2, 13% in r²SCAN-D4, 19% in r²SCAN+rVV10 and 11% in PBE0-D4, with biases of +8%, +3%, +17% and +3%. Part of that is the measurements', as two of one compound differ by 13% on average, in the 39 that have several. In rev-vdW-DF2 the change between 92 like pairs was off by 14 kJ/mol (81% of its mean size), with the right sign in 40 of the 53 changes of 10 kJ/mol or more. On 29, the kelvins at which a measured pressure is reached were off by 8%, 12%, 8% and 12%, in that order of methods, and the pressures by a mean 1.0, 1.6, 1.0 and 1.7 powers of ten. For the 16 metal-organics, hypothetical packings included, log10 of the calculated pressure over the measured one averaged +1.2, +1.9, +0.1 and +2.4, and 9 M(acac)3's entropies of sublimation were 12 to 20% too high, which r²SCAN+rVV10's high enthalpies offset. Hypothetical packings were off by 24% in 25 enthalpies and 15% in 6 temperatures, in rev-vdW-DF2. The worst temperature, ZrBr4's, was off by -44%."], "members": [{"member": "W(C11H19N2)2(NtBu)2 (C11H19N2 is CC(C)(C)c1cc(C(C)(C)C)[n-]n1; NtBu is CC(C)(C)[N-2]) in P2_1/c, COD 7006912", "rev-vdW-DF2": 152.1, "r²SCAN-D4": 129.9, "r²SCAN+rVV10": 153.6, "PBE0-D4": 125.4}, {"member": "W(C12H10N3)2(NtBu)2 (C12H10N3 is c1ccc(N=N[N-]c2ccccc2)cc1; NtBu is CC(C)(C)[N-2]) in P-1, COD 7006918", "rev-vdW-DF2": 178.4, "r²SCAN-D4": 167.3, "r²SCAN+rVV10": 188.8, "PBE0-D4": 162.8}], "agreement": {"margin": 2.0, "all methods": {"on_each_member's_sign": {"agree": 2, "disagree": 0}, "on_each_pair's_order": {"agree": 1, "disagree": 0}}, "r²SCAN-D4 against rev-vdW-DF2": {"on_each_member's_sign": {"agree": 2, "disagree": 0}, "on_each_pair's_order": {"agree": 1, "disagree": 0}, "mean_difference": -16.6, "mean_absolute_difference_as_percent_of_the_mean_size": 10.1, "mean_absolute_difference_in_changes_between_members_as_percent_of_their_mean_size": 42.2}, "r²SCAN+rVV10 against rev-vdW-DF2": {"on_each_member's_sign": {"agree": 2, "disagree": 0}, "on_each_pair's_order": {"agree": 1, "disagree": 0}, "mean_difference": 5.95, "mean_absolute_difference_as_percent_of_the_mean_size": 3.6, "mean_absolute_difference_in_changes_between_members_as_percent_of_their_mean_size": 33.8}, "PBE0-D4 against rev-vdW-DF2": {"on_each_member's_sign": {"agree": 2, "disagree": 0}, "on_each_pair's_order": {"agree": 1, "disagree": 0}, "mean_difference": -21.1, "mean_absolute_difference_as_percent_of_the_mean_size": 12.8, "mean_absolute_difference_in_changes_between_members_as_percent_of_their_mean_size": 42.2}}}]}